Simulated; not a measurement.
{"formula": "BiAl2Te4", "space_group": "I4/m", "property": "Bader charges", "method": {"name": "r²SCAN+rVV10, with Bader's analysis of the density", "program": "our DFT code", "known_error": "In our tests on over 100 crystals, our DFT code's and VASP's mean charges of an element differed by 0.01 e in the median, and by about 0.3 e at most, in perchlorates, where our DFT code's match a calculation with all the electrons."}, "notes": ["A Bader charge is not an oxidation state: in a salt it's usually smaller, and in an alloy it also counts how the atoms share the space.", "Our own script averages the atoms' charges, and gives any maximum of the density on a bond between two like atoms of a non-metal or metalloid to those atoms.", "The values leave out spin–orbit coupling.", "The remaining notes are on the crystal's structure and ground state.", "The ground state's two gaps alone don't show whether spin–orbit coupling has inverted the bands.", "Without spin–orbit coupling, the gap in r²SCAN+rVV10 of a compound of Pb, Bi or Po can be far wider than the real one, as it is in PbTe and Bi₂Te₃.", "With spin–orbit coupling a gap in r²SCAN+rVV10 is usually too narrow, unless the bands are inverted, so it needn't be nearer the real one than the gap without.", "r²SCAN+rVV10 can choose the wrong magnetic order, or give one to a crystal that really has none."], "caution": "The crystal's structure or ground state is in some doubt; see the notes after the results.", "structure": {"cell": {"a": 8.258, "c": 6.788}, "sites": [["Bi", "2a", 0, 0, 0], ["Al", "4d", 0, 0.5, 0.25], ["Te", "8h", 0.1828, 0.3371, 0]], "relaxed_in": "r²SCAN+rVV10", "starting_structure": "a calculated one from the Alexandria database"}, "values": {"mean_charges_e": {"Bi": 0.65, "Al": 1.98, "Te": -1.15}, "mean_basin_volumes_Å3": {"Bi": 36.6, "Al": 8.2, "Te": 44.6}}, "ground_state": {"method": "r²SCAN+rVV10", "program": "our DFT code", "energy_above_hull_meV_per_atom": 85, "magnetic_order": "antiferromagnetic"}, "notes_on_the_results": {"notes": ["The remaining notes are on the crystal's structure and ground state.", "The crystal lies 85 meV per atom above another structure of this formula, one built by analogy with a form of BiAl₂Se₄, in space group P4/nnc.", "A non-collinear magnetic order, of which none was calculated, is likely to be lower."]}, "run_times": {"this_property": ["Our DFT code, r²SCAN+rVV10 single point with Bader charges (14 atoms, 108 k-points, spin-polarised): 51 s on 16 vCPUs (Intel Xeon)."]}}